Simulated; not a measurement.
{"formula": "C5H6O3", "space_group": "P2_1/c", "property": "refractive index and optical absorption", "method": {"name": "r²SCAN+rVV10 by independent particles, moved to HSE06's gap, without excitons, local fields, phonons or spin–orbit coupling", "program": "dft", "known_error": "In our tests on three crystals of molecules or rare-gas atoms the refractive index was 6 to 9% too high, partly because their relaxed cells are denser than the measured ones."}, "notes": ["Local fields, which are strong in a molecule or a molecular ion, would lower the index most along its bonds, and can halve the birefringence, though they hardly changed a carbonate's.", "The onsets rest on HSE06's gap, which is too narrow in such crystals, and leave out excitons, which lower a real edge and so take back much of that error, or reverse it. In our two tests, that gap lay 0.3 and 0.4 eV above the measured edge of absorption.", "Coordinates of k are in the reciprocal axes of the conventional cell.", "The remaining notes are on the crystal's structure and ground state.", "In a crystal of molecules, the gap in r²SCAN+rVV10 was typically 35 to 45% narrower than by G₀W₀ in our tests."], "structure": {"cell": {"a": 8.689, "b": 5.239, "c": 11.586, "beta": 108.15}, "sites": [["C", "4e", 0.1335, 0.1771, 0.1333], ["C", "4e", 0.161, 0.218, 0.2675], ["C", "4e", 0.2018, 0.0518, 0.6284], ["C", "4e", 0.256, 0.0373, 0.7708], ["C", "4e", 0.3365, 0.0304, 0.5748], ["H", "4e", 0.0086, 0.1403, 0.0787], ["H", "4e", 0.1086, 0.5882, 0.088], ["H", "4e", 0.2133, 0.0298, 0.1164], ["H", "4e", 0.2171, 0.629, 0.3111], ["H", "4e", 0.3863, 0.0646, 0.8135], ["H", "4e", 0.4421, 0.7007, -0.0042], ["O", "4e", 0.1172, 0.1045, 0.3422], ["O", "4e", 0.3531, 0.6997, 0.0352], ["O", "4e", 0.4272, 0.2097, 0.5727]], "relaxed_in": "r²SCAN+rVV10", "starting_structure": "a measured one from the Crystallography Open Database"}, "values": {"refractive_index_at_long_wavelengths": 1.6, "electronic_permittivity": 2.55, "refractive_index_at_589_nm": 1.61, "refractive_index_at_589_nm_by_polarisation": {"at 44° from a": 1.53, "along b": 1.64, "at 26° from c": 1.67}, "birefringence_at_long_wavelengths": 0.132, "birefringence_at_589_nm": 0.139, "abbe_number": 56, "onset_of_direct_absorption_at_1_per_μm_eV": 5.62, "onset_above_band_gap_eV": 0.09, "onset_of_direct_absorption_at_10_per_μm_eV": 6.35, "direct_absorption_at_589_nm_per_μm": 0, "efficiency_of_an_ideal_solar_cell_0.5_μm_thick_by_direct_absorption_percent": 0.0}, "ground_state": {"method": "r²SCAN+rVV10", "program": "dft", "energy_above_hull_meV_per_atom": 239, "magnetic_order": "none"}, "notes_on_the_results": {"notes": ["Every transition is moved up by 1.31 eV, which makes the least direct gap 5.62 eV, as in HSE06. The band gap in HSE06 is 5.53 eV, and without phonons nothing is absorbed between the two.", "The transition across r²SCAN+rVV10's least direct gap, at a point near k = (0, 0.29, 0), is weak: its Kane energy 2|p|²/m is 0.05 eV, as a mean over polarisations. The first transition at that point whose mean Kane energy is 1 eV or more lies 2.55 eV higher.", "Some polarisation reaches 1 per μm at 5.62 eV, and at 5.76 eV all of them do, a spread of 0.14 eV. The first polarisation lies along b and the last nearly perpendicular to the ab plane, 90° apart.", "Up to 13 eV, the mean ε₂, smoothed by 0.1 eV, has peaks of 0.57 at 6.6 eV, 3.7 at 8.5 eV and 2.1 at 9.7 eV.", "The remaining notes are on the crystal's structure and ground state.", "Its volume ends 5% smaller than in the measured structure from which it began. The calculation leaves out thermal and zero-point expansion.", "Another structure of this formula, a measured one (COD 2214563) in space group P2_12_12_1, made of separate C₅H₆O₃ molecules whose atoms are bonded differently, lies 53 meV per atom below the crystal."]}, "run_times": {"this_property": ["HSE06 single point with band energies (56 atoms, 12 k-points, bands at 8 k-points): 24 s on 16 vCPUs (AMD EPYC).", "r²SCAN+rVV10 single point with independent-particle optics (56 atoms, 36 k-points, 18-point k-mesh for the optics, 215 bands, k·p interpolation between the k-points): 31 s on 16 vCPUs (AMD EPYC).", "r²SCAN+rVV10 single point with independent-particle optics (56 atoms, 36 k-points, 1 k-point for the optics, 82 empty bands): 25 s on 16 vCPUs (AMD EPYC).", "Together these used 21 vCPU-minutes."]}}